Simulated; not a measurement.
{"material": "amorphous B₆₃H₃₇ at 1.766 g/cm³", "family": "covalent amorphous films", "design": {"base": "B", "second": "H", "second_percent": 37, "third": null, "third_percent": 0, "fourth": null, "fourth_percent": 0, "packing": 90}, "nominal_atomic_percent": {"B": 63.0, "H": 37.0}, "method": "Learned potentials (NEPs) cooled 6 melts of about 135 atoms (starting temperature 2000 to 2300 K) at 4.4 to 20 K/ps, at the design's density. Of several coolings of each, the amorphous one of lowest energy was annealed by the learned potential PET-MAD. The amorphous ones were 6 from NEP89. r²SCAN+rVV10 then relaxed each glass's atoms at 0 K. Springs hindered gas molecules from forming while it was hot, and where there is Si they also hinder any O from bonding to C or H. The density is an input. So fast a quench leaves far more dangling bonds than a real film has, and the composition may really crystallise or unmix. VASP then calculated the cells in r²SCAN+rVV10 at one k-point, without spin. A cell counts as relaxed if no force is over 0.15 eV/Å. A learned potential proposes how the ions follow a strain or a field, and directions in which it slides are pinned. That can leave one cell's modulus a fifth too high. The moduli are Voigt's averages, an upper bound. Neighbours are counted within 0.4 Å of the sum of their covalent radii but not across four-membered rings, and their means are over the atoms other than hydrogen. The mean bond length averages each kind of bond's median, and leaves out bonds to hydrogen. The formation energy is from the elements' crystals and molecules, whose runs had their own cutoff and k-meshes, with no correction. The electrons' responses are plain r²SCAN's. The spectrum is of independent electrons on a finer mesh, with the empty bands raised by HSE06's shift. The index is at 633 nm, from ε∞ in a finite field, with that spectrum's dispersion. A defect's absorption can pull a cell's index below √ε∞.", "check_against_measurements": {"summary": "Against measurements on deposited films, at their measured densities, this method's mean error, and its root-mean-square error in a change, were: Young's modulus 15% high and 31% (9 cases, and 4 with no value); index 31% high and 76% (10 cases, and 7 with no value); dielectric constant κ 4% low and 23% (13 cases, and 1 with no value). Over amorphous materials of all sorts, they were 1% high and 2% for 50 bond lengths, and 1% high and 13% for 53 coordination numbers. The index did no better than predicting no change. No formation energy or thermal conductivity was compared.", "properties": {"Young's modulus": {"bar": "missed, with an error in a change of 31%, against a bar of 22% and 143% for predicting no change", "least_change_taken_as_resolved": "37%"}, "dielectric constant κ": {"bar": "missed, with an error in a change of 23%, against a bar of 15% and 40% for predicting no change", "least_change_taken_as_resolved": "27%"}, "mean bond length": {"bar": "missed, with an error in a change of 2.7% among films, against a bar of 2% and 22% for predicting no change", "least_change_taken_as_resolved": "4%"}, "mean coordination number": {"bar": "missed, with an error in a change of 13% (15% among films), against a bar of 10% and 69% for predicting no change", "least_change_taken_as_resolved": "17%"}}, "failed": {"refractive index": "an error in a change of 76%, against a bar of 3.5% and 18% for predicting no change"}}, "density_g_per_cm3": {"mean": 1.766, "standard_error": 0.0, "cells": 5}, "youngs_modulus_gpa": {"mean": 138.732, "standard_error": 3.686, "cells": 5}, "mean_coordination": {"mean": 6.205, "standard_error": 0.035, "cells": 5}, "mean_bond_length_angstrom": {"mean": 1.775, "standard_error": 0.003, "cells": 5}, "formation_energy_ev_per_atom": {"mean": 0.065, "standard_error": 0.005, "cells": 5}, "pressure_gpa": {"mean": 8.175, "standard_error": 0.379, "cells": 5}, "reuss_lower_bound_on_youngs_modulus_gpa": 127.965, "neighbours": {"B": {"B": {"number": 5.566, "median_distance_angstrom": 1.775}, "H": {"number": 0.639, "median_distance_angstrom": 1.18}}, "H": {"B": {"number": 1.084, "median_distance_angstrom": 1.18}}}, "notes_on_the_results": {"remarks": ["At this density 1 of the 6 melts ended with a large hole, or with no network that runs through the cell in all three directions, and is left out.", "Cell 3 gave no response to a field. Its ε∞ was very uneven or far too large, as a level in the gap can make it, and is left out.", "Cell 4 gave no response to a field. Its ε∞ was very uneven or far too large, as a level in the gap can make it, and is left out.", "HSE06's highest filled and lowest empty levels at Γ, which may be a defect's, lie 1.70, 0.49, 0.46 eV apart in the cells. It puts the six levels on each side of the gap 0.60 eV further apart, on average, than r²SCAN does."]}, "run_times": ["melt and quenches on learned NEPs in LAMMPS, and an anneal on PET-MAD-S 1.6, 6 runs (134 to 136 atoms): 7,493 to 7,758 s each on 4 vCPUs (AMD EPYC).", "r²SCAN+rVV10 relaxation in VASP, 5 runs (134 to 136 atoms): 579 to 1,141 s each on 16 vCPUs (AMD EPYC, Intel Xeon).", "r²SCAN response to a field in VASP, 3 runs (134 to 136 atoms): 540 to 1,240 s each on 16 vCPUs (AMD EPYC).", "r²SCAN+rVV10 force constants in VASP, 3 runs (134 to 136 atoms): 637 to 758 s each on 16 vCPUs (AMD EPYC, Intel Xeon).", "r²SCAN+rVV10 elastic constants in VASP, 5 runs (134 to 136 atoms): 800 to 1,317 s each on 16 vCPUs (AMD EPYC, Intel Xeon).", "HSE06 levels in VASP, 3 runs (134 to 136 atoms): 43 to 61 s each on 16 vCPUs (AMD EPYC).", "r²SCAN optical spectrum in VASP, 3 runs (134 to 136 atoms): 177 to 408 s each on 16 vCPUs (AMD EPYC)."]}